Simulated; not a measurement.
{"formula": "Co2As", "space_group": "Amm2", "property": "plasma frequency and Fermi velocity", "method": {"name": "r²SCAN", "program": "The DFT code and BoltzTraP2 26.3.1", "known_error": "In our tests on 28 metals, its plasma frequencies missed the measured ones by 13% in the median and were mostly too high, most of all in the magnets Fe and FeSn, at 1.7 and 2.6 times the measured."}, "notes": ["BoltzTraP2 interpolated the bands from 441 irreducible k-points. The sums over the Fermi surface are at 300 K, without spin–orbit coupling. The plasma frequency is Drude's, unscreened. All electrons are taken to have one mean free path λ, which isn't calculated. Correlations that make electrons heavier are left out.", "These are the figures of the magnetic order that is given, and can change much with that order.", "The remaining notes are on the crystal's structure and ground state.", "r²SCAN puts the magnetic metals Cr, Fe and Co too low in energy beside many of their compounds, so one that has been made can seem unstable, most of all where that element is among its competing phases.", "r²SCAN can give a metal moments that are too large, or that the real one lacks, and can choose the wrong order."], "caution": "The crystal's structure or ground state is in some doubt; see the notes after the results.", "structure": {"cell": {"a": 3.572, "b": 10.393, "c": 5.873}, "sites": [["Co", "2a", 0, 0, 0], ["Co", "2b", 0.5, 0, 0.3224], ["Co", "4d", 0, 0.1912, 0.3651], ["Co", "4e", 0.5, 0.1257, 0.7054], ["As", "2a", 0, 0, 0.5848], ["As", "4e", 0.5, 0.17, 0.0767]], "relaxed_in": "r²SCAN", "starting_structure": "a calculated one from the Materials Project"}, "values": {"plasma_frequency_eV": 1.34, "rms_fermi_velocity_1e5_m_per_s": 1.11, "resistivity_times_mean_free_path_1e-16_ohm_m2": 33.8, "lowest_plasma_frequency_eV": 0.87, "highest_plasma_frequency_eV": 1.57, "resistivity_times_mean_free_path_along_best_axis_1e-16_ohm_m2": 26.4, "resistivity_times_mean_free_path_along_worst_axis_1e-16_ohm_m2": 74.0}, "ground_state": {"method": "r²SCAN", "program": "dft", "energy_above_hull_meV_per_atom": 136, "magnetic_order": "antiferromagnetic"}, "notes_on_the_results": {"notes": ["The plasma frequency is 1.57 eV along b, 1.47 along a and 0.87 along c, with a root mean square of 1.34. On their own k-mesh, these sums have 0.67 states per eV and atom at the Fermi level.", "The resistivity times λ is 26.4 × 10⁻¹⁶ Ω m² along a, 26.8 along b and 74.0 along c, with a harmonic mean of 33.8.", "The remaining notes are on the crystal's structure and ground state.", "The crystal's relaxation began in space group P-62m with 9 atoms in the primitive cell, and didn't keep that symmetry.", "Another structure of this formula, one built by analogy with a form of Co₂P, in space group Pnma, lies 8 meV per atom below the crystal.", "A non-collinear magnetic order, of which none was calculated, is likely to be lower."]}, "run_times": {"this_property": ["r²SCAN single point with band energies, 6 runs (18 atoms, 700 k-points, spin-polarised): from 97 s (bands at 78 k-points) to 2.7 min (bands at 320 k-points) on 16 vCPUs (AMD EPYC), summing to 13 min.", "BoltzTraP2, band interpolation and Boltzmann transport, 3 runs (18 atoms, 18 bands): from 4 s (78 irreducible k-points) to 6 s (441 irreducible k-points) on 4 vCPUs (Intel Xeon), summing to 15 s.", "Together these used 3.6 vCPU-hours."]}}